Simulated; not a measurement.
{"formula": "Y6IrO12", "space_group": "R-3", "property": "surface energy and band edges", "of": {"face": "(1 1 -2 0)", "termination": "Y, with O at 0.25 Å beneath it as cut"}, "method": {"name": "r²SCAN on a slab, with HSE06 for the band edges that are marked so", "program": "dft", "known_error": "Magnets with a gap are untested, and on ten faces of other crystals ionisation energies were on average 0.8 eV too low in r²SCAN and 0.4 eV off in HSE06, and up to 1.7 and 1.1 too low."}, "notes": ["The slab was started in the crystal's magnetic order, and no other was tried at the face.", "The band edges are the crystal's own, and leave out the face's states in the gap.", "The moments are sizes, for each element's outermost atoms, however deep those lie. Each is within a sphere whose radius is about 0.4 of its atom's shortest bond, so a change in that bond at the face changes the value by that alone.", "The cut breaks 22.9 Y–O (2.23 to 2.64 Å) bonds per nm², for the two new faces together.", "The slab's atoms weren't shaken in DFT, so any distortion that orders the orbitals at the face may have been missed. In our tests with a U on six faces whose ions have a choice of orbitals, shaking lowered two surface energies, by 12 and 23%.", "The slab is bare and stoichiometric. A learned potential (PET-OMat) chose its cut and starting positions, from which r²SCAN relaxed it, with its middle held. A reconstruction may have been missed.", "The remaining notes are on the crystal's structure and ground state.", "With spin–orbit coupling a gap in r²SCAN is usually too narrow, so it needn't be nearer the real one than the gap without.", "The magnetic orders were compared without spin–orbit coupling, which is strong on Ir, and can change which is lowest.", "r²SCAN can choose the wrong magnetic order, or give one to a crystal that really has none."], "caution": "The crystal's structure or ground state is in some doubt; see the notes after the results.", "values": {"surface_energy_J_per_m2": 1.36, "ionisation_energy_eV": 4.12, "electron_affinity_eV": 3.05, "ionisation_energy_hse06_eV": 4.97, "electron_affinity_hse06_eV": 2.77, "gap_at_face_eV": 0.82, "filled_surface_states_above_valence_top_eV": 0.26, "tensile_surface_stress_averaged_over_directions_N_per_m": 0.9, "outer_atoms_move_out_from_slab_middle_A": {"Y": -0.24}, "moment_within_spheres_of_topmost_atoms_μB": {"Ir": 1.11}, "their_moment_within_spheres_in_the_crystal_μB": {"Ir": 1.22}}, "structure": {"cell": {"a": 9.755, "c": 9.324}, "sites": [["Y", "18f", 0.0427, 0.2547, 0.6443], ["Ir", "3a", 0, 0, 0], ["O", "18f", 0.0325, 0.2241, 0.401], ["O", "18f", 0.0414, 0.1859, 0.8892]], "relaxed_in": "r²SCAN", "starting_structure": "a calculated one from the Alexandria database", "slab": {"atoms": 190, "thickness_A": 24.4, "surface_cell": {"a": 6.43, "b": 16.53, "gamma": 99.0}}}, "ground_state": {"method": "r²SCAN", "program": "dft", "energy_above_hull_meV_per_atom": 0, "magnetic_order": "antiferromagnetic"}, "notes_on_the_results": {"notes": ["The values leave out spin–orbit coupling, which takes the crystal's gap from 1.07 to 0.90 eV, and can move both band edges.", "The remaining notes are on the crystal's structure and ground state.", "The ground state's band edges weren't searched for again with spin–orbit coupling, so its gap with that may be too wide.", "Without a U, the gap in r²SCAN of a compound with moments on an open d shell can be several times too narrow."]}, "run_times": {"this_property": ["The learned potential PET-OMat, first guess at the structure, which DFT may not use (38 atoms): 9 s on 4 vCPUs (AMD EPYC).", "The learned potential PET-OMat, screening and relaxations of candidate slabs, 5 runs: from 10 s (at most 96 atoms) to 13 min (at most 200 atoms, 8 faces) on 16 vCPUs (AMD EPYC), summing to 23 min.", "r²SCAN relaxation in a fixed cell, 6 runs (spin-polarised, cell with vacuum): from 47 s (38 atoms, 9 k-points, 5 steps) to 8.3 min (190 atoms, 8 k-points, 5 steps) on 16 vCPUs (AMD EPYC), summing to 23 min.", "r²SCAN single point, 12 runs (spin-polarised): from 30 s (38 atoms, 9 k-points, cell with vacuum) to 5.9 min (228 atoms, 6 k-points, cell with vacuum) on 16 vCPUs, summing to 28 min.", "r²SCAN single point with band energies, 4 runs (spin-polarised): from 15 s (38 atoms, 18 k-points, bands at 1 k-point) to 12 min (228 atoms, 6 k-points, bands at 14 k-points, cell with vacuum) on 16 vCPUs (AMD EPYC), summing to 26 min.", "HSE06 single point with band energies (38 atoms, 18 k-points, bands at 7 k-points, spin-polarised): 75 s on 32 vCPUs (AMD EPYC).", "HSE06 single point, 2 runs (spin-polarised, cell with vacuum): 2.4 h (152 atoms, 2 k-points) and 2.6 h (114 atoms, 3 k-points) on 32 vCPUs.", "HSE06 single point (38 atoms, 9 k-points, spin-polarised, cell with vacuum): 23 min on 16 vCPUs (AMD EPYC).", "Together these used 195 vCPU-hours.", "These runs were for 3 cuts of its faces together."]}}